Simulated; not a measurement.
{"formula": "Sc3Au2Zn", "space_group": "P-3m1", "property": "plasma frequency and Fermi velocity", "method": {"name": "r²SCAN", "program": "The DFT code and BoltzTraP2 26.3.1", "known_error": "In our tests on 28 metals, its plasma frequencies missed the measured ones by 13% in the median and were mostly too high, most of all in the magnets Fe and FeSn, at 1.7 and 2.6 times the measured."}, "notes": ["BoltzTraP2 interpolated the bands from 1791 irreducible k-points. The sums over the Fermi surface are at 300 K, without spin–orbit coupling. The plasma frequency is Drude's, unscreened. All electrons are taken to have one mean free path λ, which isn't calculated. Correlations that make electrons heavier are left out."], "caution": "The crystal's structure or ground state is in some doubt; see the notes after the results.", "values": {"plasma_frequency_eV": 3.58, "rms_fermi_velocity_1e5_m_per_s": 3.87, "resistivity_times_mean_free_path_1e-16_ohm_m2": 15.8, "lowest_plasma_frequency_eV": 2.99, "highest_plasma_frequency_eV": 3.85, "resistivity_times_mean_free_path_along_best_axis_1e-16_ohm_m2": 14.2, "resistivity_times_mean_free_path_along_worst_axis_1e-16_ohm_m2": 20.4}, "structure": {"cell": {"a": 4.754, "c": 11.725}, "sites": [["Sc", "2c", 0, 0, 0.2494], ["Sc", "2d", "1/3", "2/3", 0.0817], ["Sc", "2d", "1/3", "2/3", 0.5791], ["Au", "1a", 0, 0, 0], ["Au", "1b", 0, 0, 0.5], ["Au", "2d", "1/3", "2/3", 0.8157], ["Zn", "2d", "1/3", "2/3", 0.3281]], "relaxed_in": "r²SCAN", "starting_structure": "a calculated one from the Alexandria database"}, "ground_state": {"method": "r²SCAN", "program": "dft", "energy_above_hull_meV_per_atom": 6, "magnetic_order": "none"}, "notes_on_the_results": {"notes": ["The plasma frequency is 3.85 eV in the ab plane and 2.99 along c, with a root mean square of 3.58. On their own k-mesh, these sums have 0.63 states per eV and atom at the Fermi level.", "The resistivity times λ is 14.2 × 10⁻¹⁶ Ω m² in the ab plane and 20.4 along c, with a harmonic mean of 15.8.", "The remaining notes are on the crystal's structure and ground state.", "Learned potentials relaxed some other structures of this formula and put them higher, and DFT didn't calculate them, so one may still be lower."]}, "run_times": {"this_property": ["r²SCAN single point with band energies, 10 runs (12 atoms, 243 k-points): from 5 s (bands at 50 k-points) to 41 s (bands at 320 k-points) on 16 vCPUs, summing to 3.4 min.", "BoltzTraP2, band interpolation and Boltzmann transport, 5 runs (12 atoms, 7 bands): from 3 s (50 irreducible k-points) to 38 s (1,791 irreducible k-points) on 4 vCPUs, summing to 64 s.", "Together these used 58 vCPU-minutes."]}}